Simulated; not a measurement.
{"formula": "Sr3CaHf4O12", "space_group": "Pm", "property": "point defect", "of": {"defect": "La on Sr's site", "site": ["Sr", "1a", 0.4846, 0, 0.507]}, "method": {"name": "DD-RSH-CAM supercell at one k-point, with the atoms held where r²SCAN left them after a search in PBEsol, and corrected for its size", "program": "VASP 6.6.1, with our DFT code for the band gap and the permittivities, and pydefect 0.10.1 for the correction", "known_error": "Seventeen donors' levels were 0.19 eV from measured ones on average, but the six deeper than 0.1 eV were 0.4 off and the worst 1.7."}, "notes": ["Charges from +1 to −1 were calculated, in a supercell of 80 atoms whose images lie 11.4 Å apart. There, at one mean-value k-point, away from Γ, VASP relaxed twelve defect structures with PBEsol, and then, with r²SCAN, the best at each charge that the defect held. A relaxation stops, often at its first step in the second functional, once it is predicted to gain under 4 meV more in the first or 8 meV in the second, and that gain is counted. One that runs out of steps may have up to 50 meV left. The size correction (after Kumagai and Oba) uses a static permittivity of 26 to 33 by axis. Of three sites it is on the one that is lowest at a charge of +1, by 0.04 and 0.04 eV in PBEsol. Its other charges were started only there, and on another site its levels may differ.", "Only the nearest neighbours are listed, so longer bonds may be left out.", "The remaining notes are on the crystal's structure and ground state.", "The gap in r²SCAN is typically 20 to 30% too narrow, by our tests."], "caution": "Some of these results are doubtful; see the notes after them.", "values": {"host_band_gap_eV": 7.3, "stable_charges": null, "transition_levels": [{"charges": "+1/0", "above_valence_band_eV": null, "below_conduction_band_eV": null}]}, "structure": {"cell": {"a": 5.718, "b": 8.121, "c": 5.782, "beta": 90.16}, "sites": [["Sr", "1a", 0, 0, 0], ["Sr", "1a", 0.4846, 0, 0.507], ["Sr", "1b", 0.4981, 0.5, 0.4436], ["Ca", "1b", 0.9856, 0.5, 0.9306], ["Hf", "2c", 0.4928, 0.2525, 0.9738], ["Hf", "2c", 0.9938, 0.2519, 0.4712], ["O", "1a", 0.5635, 0, 0.9655], ["O", "1a", 0.9202, 0, 0.4485], ["O", "1b", 0.0655, 0.5, 0.5124], ["O", "1b", 0.3994, 0.5, 0.9856], ["O", "2c", 0.2092, 0.2093, 0.757], ["O", "2c", 0.2846, 0.2158, 0.2631], ["O", "2c", 0.7085, 0.2872, 0.6882], ["O", "2c", 0.7877, 0.3009, 0.1794]], "relaxed_in": "r²SCAN", "starting_structure": "a calculated one from the Materials Project"}, "ground_state": {"method": "r²SCAN", "program": "our DFT code", "energy_above_hull_meV_per_atom": 8, "magnetic_order": "none"}, "notes_on_the_results": {"notes": ["VASP then ran DD-RSH-CAM on three of the defect's structures and on the perfect cell, with the atoms held. Those are the states that were stable in r²SCAN or might become so, with any other spin that lay lowest in PBEsol but that neither of the two could hold, and the hybrid hasn't tested any other charge. The valence-band top is the perfect cell's highest level, moved by r²SCAN's step from its k-point to the true top, and the gap of 7.3 eV is DD-RSH-CAM's by our DFT code. These values leave out spin–orbit coupling, which narrows the ground state's gap by 0.09 eV. DD-RSH-CAM's share of exact exchange falls from 100% at short range to 24% at long range, which is the inverse of the crystal's electronic permittivity, and is half way between at 0.3 Å. Where a band edge is made of d levels whose shell isn't full, DD-RSH-CAM's gap can be far too wide: by 1 to 3 eV in the monoxides from MnO to NiO (Liu et al., 2020, J. Phys.: Condens. Matter 32, 015502). In our tests it is 0.7 eV too wide in TiO₂, whose shell is empty, and in LiCoO₂, whose cobalt has no moment, it is 6.5 eV where HSE06 gives 4.2.", "The study in r²SCAN has these doubts. At a charge of 0 the electron settles on La, whose empty 4f levels r²SCAN puts too low, so that charge's energy and levels aren't settled. The hybrid ran only on its structures, so a level beside a charge of 0 isn't settled here either.", "As the Fermi level rises through the gap, the defect's charge seems to go from +1 to 0. (+1/0) isn't settled: at a charge of 0, the study in r²SCAN, with self-interaction taken out, traps its electron, and the hybrid binds it less than that study does, and by under 0.6 eV if at all, on a structure from that study. It isn't known whether the defect can turn negative.", "Counting from the valence-band top, the study from r²SCAN's energies, in HSE06's gap of 5.9 eV, has (+1/0) at 5.32 eV. That puts (+1/0) 0.59 eV below HSE06's conduction-band bottom. That study's energy at a charge of 0 isn't plain r²SCAN's, whose self-interaction tends to spread a carrier. The trapped electron's energy is taken from its orbital, as calculated in the same structure without that carrier. Not all of that study's levels are settled.", "At a charge of +1, it has 8 O at 2.46 to 2.79 Å, where Sr had 8 O at 2.51 to 2.86 Å.", "With self-interaction taken out, the study in r²SCAN traps an electron 0.59 eV from the conduction-band bottom, at a charge of 0. Methods can differ by half an eV or more on such a carrier, even on one structure.", "Where La has a partly filled d or f shell, its levels are less sure, since its structures and spins come from semilocal functionals, and a hybrid too can misplace such a shell. At a charge of −1 the extra electrons spread widely from each of the search's usual starting structures that settled in PBEsol, whose conduction band lies too low. So four distorted starting structures were relaxed again at a k-point where that band lies 0.17 eV higher. None gave a settled structure with those electrons localised in the gap. A DX centre isn't ruled out.", "These further numbers aren't settled. A state at a charge of 0 isn't counted, since a carrier is bound less than in r²SCAN with its self-interaction taken out. If it is counted, then by DD-RSH-CAM's own states, at +1 and 0, (+1/0) lies 0.11 eV below the conduction-band bottom. At a charge of 0 another structure lies 0.12 eV lower, but there a carrier has a wide orbital, which in so small a cell gains too much by exchange with itself.", "No starting structure put a second electron into the first one's distortion, so a state with two may lie lower than any here, which would deepen its level or add one."]}, "run_times": {"this_property": ["Our DFT code, r²SCAN DFPT permittivity and Born charges with their ground state (20 atoms, 36 k-points, further k-points of its own for the field's response): 27 s on 16 vCPUs (AMD EPYC).", "Our DFT code, RPA@r²SCAN dielectric matrix at one q-point with its ground state (20 atoms, 2 k-points, 1,120 empty bands, 150 eV screening cutoff): 31 s on 16 vCPUs (Intel Xeon).", "Our DFT code, DD-RSH-CAM single point (20 atoms, 24 k-points): 1.7 min on 16 vCPUs (Intel Xeon 6975P-C).", "Our DFT code, DD-RSH-CAM's screened stand-in single point with band energies (20 atoms, 24 k-points, bands at 1 k-point): 1.8 min on 16 vCPUs (Intel Xeon).", "Our DFT code, r²SCAN single point (20 atoms, 36 k-points): 29 s on 4 vCPUs (Intel Xeon).", "Our DFT code, HSE06 single point with band energies (20 atoms, 24 k-points, bands at 1 k-point): 89 s on 16 vCPUs (Intel Xeon).", "Our DFT code, r²SCAN single point with band energies (20 atoms, 64 k-points, bands at 4 k-points): 43 s on 4 vCPUs (Intel Xeon).", "Our DFT code, r²SCAN DFPT Γ-point phonons, permittivity and Born charges with their ground state (20 atoms, 36 k-points, further k-points of its own for the field's response): 1.8 min on 16 vCPUs (Intel Xeon).", "pydefect, finite-size charge corrections, 19 runs: 1 to 2 s each on 4 vCPUs, summing to 35 s.", "Its runs, timed or not, include those on the perfect crystal, and the semilocal search for the defect's structures."]}}